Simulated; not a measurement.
{"series": "decomposition of an adsorbed fragment, as the reaction changes (crystal: Si; face: (001)-2×1; cover of the other sites: none; other atom's group: Cl; a guest atom: with one C atom in the nearest like top site that isn't bonded to the site; at the two atoms of one dimer (Si–SiH₂Cl and Si–Cl))", "what_changes": "the reaction", "about": "These values are gathered from the members' own records, and the series may have further members that aren't given here. A pair of members is compared in the methods that have both. The methods disagree on it if two put it in opposite orders, each by more than any stated margin, and it's otherwise too close to tell if one is within that margin. Signs are counted likewise. A percentage is null where the mean size is within the margin. Agreement between methods doesn't show that they're right.", "quantities": [{"quantity": "the barrier from the lowest earlier minimum on the surface to the saddle, in eV", "methods_and_checks": ["Plane-wave PAW DFT on slabs in the DFT code, with no zero-point terms. A learned potential proposed the structures, r²SCAN+rVV10 converged them, and any other method is a single point on those. This sort of step missed our check against measurements. Against a barrier that we estimated from the measured lifetime of SiH₃ on Si(001) and an assumed prefactor, with zero-point terms added and the lowest of our mechanisms, r²SCAN+rVV10 was 0.34 eV too low (36% of its size). On the same structures the error was 0.34 eV (37%) in HSE06-D3(BJ), 0.53 eV (56%) in rev-vdW-DF2, 0.40 eV (43%) in RPBE. RPBE has no dispersion term, so can put a state that dispersion binds, as it does a large adsorbed molecule, far too high. The methods' agreement is therefore also counted without it."], "members": [{"member": "SiH₂Cl* → SiHCl* + H*", "note": "Its own record lists a doubt. The program warned of one of its states in HSE06-D3(BJ).", "r²SCAN+rVV10": 1.53, "HSE06-D3(BJ)": 1.66, "rev-vdW-DF2": 1.45, "RPBE": 1.58}, {"member": "SiH₂Cl* → SiH₂* + Cl*", "note": "Its own record lists a doubt.", "r²SCAN+rVV10": 0.62, "HSE06-D3(BJ)": 0.63, "rev-vdW-DF2": 0.55, "RPBE": 0.78}], "agreement": {"margin": 0.03, "all methods but RPBE": {"on_each_member's_sign": {"agree": 2, "disagree": 0}, "on_each_pair's_order": {"agree": 1, "disagree": 0}}, "all methods": {"on_each_member's_sign": {"agree": 2, "disagree": 0}, "on_each_pair's_order": {"agree": 1, "disagree": 0}}, "HSE06-D3(BJ) against r²SCAN+rVV10": {"on_each_member's_sign": {"agree": 2, "disagree": 0}, "on_each_pair's_order": {"agree": 1, "disagree": 0}, "mean_difference": 0.07, "mean_absolute_difference_as_percent_of_the_mean_size": 6.5, "mean_absolute_difference_in_changes_between_members_as_percent_of_their_mean_size": 13.2}, "rev-vdW-DF2 against r²SCAN+rVV10": {"on_each_member's_sign": {"agree": 2, "disagree": 0}, "on_each_pair's_order": {"agree": 1, "disagree": 0}, "mean_difference": -0.075, "mean_absolute_difference_as_percent_of_the_mean_size": 7.0, "mean_absolute_difference_in_changes_between_members_as_percent_of_their_mean_size": 1.1}, "RPBE against r²SCAN+rVV10": {"on_each_member's_sign": {"agree": 2, "disagree": 0}, "on_each_pair's_order": {"agree": 1, "disagree": 0}, "mean_difference": 0.105, "mean_absolute_difference_as_percent_of_the_mean_size": 9.8, "mean_absolute_difference_in_changes_between_members_as_percent_of_their_mean_size": 12.1}}}, {"quantity": "the largest rise on the whole way from the reactants to the products, any desorption included, in eV", "methods_and_checks": ["Plane-wave PAW DFT on slabs in the DFT code, with no zero-point terms. A learned potential proposed the structures, r²SCAN+rVV10 converged them, and any other method is a single point on those. This sort of step missed our check against measurements. Against a barrier that we estimated from the measured lifetime of SiH₃ on Si(001) and an assumed prefactor, with zero-point terms added and the lowest of our mechanisms, r²SCAN+rVV10 was 0.34 eV too low (36% of its size). On the same structures the error was 0.34 eV (37%) in HSE06-D3(BJ), 0.53 eV (56%) in rev-vdW-DF2, 0.40 eV (43%) in RPBE. RPBE has no dispersion term, so can put a state that dispersion binds, as it does a large adsorbed molecule, far too high. The methods' agreement is therefore also counted without it."], "members": [{"member": "SiH₂Cl* → SiHCl* + H*", "note": "Its own record lists a doubt. The program warned of one of its states in HSE06-D3(BJ).", "r²SCAN+rVV10": 1.53, "HSE06-D3(BJ)": 1.66, "rev-vdW-DF2": 1.45, "RPBE": 1.58}, {"member": "SiH₂Cl* → SiH₂* + Cl*", "note": "Its own record lists a doubt.", "r²SCAN+rVV10": 0.62, "HSE06-D3(BJ)": 0.63, "rev-vdW-DF2": 0.55, "RPBE": 0.78}], "agreement": {"margin": 0.03, "all methods but RPBE": {"on_each_member's_sign": {"agree": 2, "disagree": 0}, "on_each_pair's_order": {"agree": 1, "disagree": 0}}, "all methods": {"on_each_member's_sign": {"agree": 2, "disagree": 0}, "on_each_pair's_order": {"agree": 1, "disagree": 0}}, "HSE06-D3(BJ) against r²SCAN+rVV10": {"on_each_member's_sign": {"agree": 2, "disagree": 0}, "on_each_pair's_order": {"agree": 1, "disagree": 0}, "mean_difference": 0.07, "mean_absolute_difference_as_percent_of_the_mean_size": 6.5, "mean_absolute_difference_in_changes_between_members_as_percent_of_their_mean_size": 13.2}, "rev-vdW-DF2 against r²SCAN+rVV10": {"on_each_member's_sign": {"agree": 2, "disagree": 0}, "on_each_pair's_order": {"agree": 1, "disagree": 0}, "mean_difference": -0.075, "mean_absolute_difference_as_percent_of_the_mean_size": 7.0, "mean_absolute_difference_in_changes_between_members_as_percent_of_their_mean_size": 1.1}, "RPBE against r²SCAN+rVV10": {"on_each_member's_sign": {"agree": 2, "disagree": 0}, "on_each_pair's_order": {"agree": 1, "disagree": 0}, "mean_difference": 0.105, "mean_absolute_difference_as_percent_of_the_mean_size": 9.8, "mean_absolute_difference_in_changes_between_members_as_percent_of_their_mean_size": 12.1}}}, {"quantity": "the reaction energy, in eV", "methods_and_checks": ["Plane-wave PAW DFT on slabs in the DFT code, with no zero-point terms. A learned potential proposed the structures, r²SCAN+rVV10 converged them, and any other method is a single point on those. This sort of step missed our check against measurements. Against a barrier that we estimated from the measured lifetime of SiH₃ on Si(001) and an assumed prefactor, with zero-point terms added and the lowest of our mechanisms, r²SCAN+rVV10 was 0.34 eV too low (36% of its size). On the same structures the error was 0.34 eV (37%) in HSE06-D3(BJ), 0.53 eV (56%) in rev-vdW-DF2, 0.40 eV (43%) in RPBE. RPBE has no dispersion term, so can put a state that dispersion binds, as it does a large adsorbed molecule, far too high. The methods' agreement is therefore also counted without it."], "members": [{"member": "SiH₂Cl* → SiHCl* + H*", "note": "Its own record lists a doubt.", "r²SCAN+rVV10": -0.8, "HSE06-D3(BJ)": -0.69, "rev-vdW-DF2": -0.65, "RPBE": -0.68}, {"member": "SiH₂Cl* → SiH₂* + Cl*", "note": "Its own record lists a doubt.", "r²SCAN+rVV10": -0.68, "HSE06-D3(BJ)": -0.6, "rev-vdW-DF2": -0.56, "RPBE": -0.51}], "agreement": {"margin": 0.03, "all methods but RPBE": {"on_each_member's_sign": {"agree": 2, "disagree": 0}, "on_each_pair's_order": {"agree": 1, "disagree": 0}}, "all methods": {"on_each_member's_sign": {"agree": 2, "disagree": 0}, "on_each_pair's_order": {"agree": 1, "disagree": 0}}, "HSE06-D3(BJ) against r²SCAN+rVV10": {"on_each_member's_sign": {"agree": 2, "disagree": 0}, "on_each_pair's_order": {"agree": 1, "disagree": 0}, "mean_difference": 0.095, "mean_absolute_difference_as_percent_of_the_mean_size": 12.8, "mean_absolute_difference_in_changes_between_members_as_percent_of_their_mean_size": 25.0}, "rev-vdW-DF2 against r²SCAN+rVV10": {"on_each_member's_sign": {"agree": 2, "disagree": 0}, "on_each_pair's_order": {"agree": 1, "disagree": 0}, "mean_difference": 0.135, "mean_absolute_difference_as_percent_of_the_mean_size": 18.2, "mean_absolute_difference_in_changes_between_members_as_percent_of_their_mean_size": 25.0}, "RPBE against r²SCAN+rVV10": {"on_each_member's_sign": {"agree": 2, "disagree": 0}, "on_each_pair's_order": {"agree": 1, "disagree": 0}, "mean_difference": 0.145, "mean_absolute_difference_as_percent_of_the_mean_size": 19.6, "mean_absolute_difference_in_changes_between_members_as_percent_of_their_mean_size": 41.7}}}]}